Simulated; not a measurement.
{"formula": "YVSeS3", "space_group": "P-1", "property": "relaxed structure and formation energy", "method": {"name": "r²SCAN+rVV10", "program": "dft", "known_error": "On layered crystals in our tests, it missed measured formation enthalpies by 0.08 eV per atom and volumes by 1.9% on average. Its competing phases and elements may have used any of our builds. Put on one zero, their energies agreed within 0.13 meV per atom in nine of ten, but about one magnetic run in fifty ended in another state."}, "notes": ["A learned potential took the relaxation's first steps, and DFT finished it. No distortion of lower symmetry was looked for, except any that an order of spins or orbitals brings, so the crystal may be unstable against one.", "The hull is built from a list of measured and predicted phases of these elements, in the same method. Most of those were relaxed by a learned potential and then loosely by DFT, which in a few left the potential's cell as it was.", "In our tests the cohesive energies of 22 transition metals missed by 0.4 eV per atom on average, and a compound carries its elements' errors in proportion.", "A label such as S1 counts that element's sites, in the structure's order.", "Our list of phases has no other structure of this formula, so none was compared.", "The gap in r²SCAN+rVV10 is typically 20 to 30% too narrow, by our tests."], "structure": {"cell": {"a": 6.538, "b": 6.71, "c": 6.998, "alpha": 86.5, "beta": 91.49, "gamma": 80.67}, "sites": [["Y", "2i", 0.2044, 0.2006, 0.0601], ["V", "2i", 0.2901, 0.7622, 0.8039], ["Se", "2i", 0.4466, 0.2572, 0.3941], ["S", "2i", 0.0664, 0.0321, 0.7396], ["S", "2i", 0.1043, 0.5243, 0.7812], ["S", "2i", 0.4058, 0.7822, 0.0906]], "relaxed_in": "r²SCAN+rVV10", "before_relaxation": {"source": "a calculated one from the Open Quantum Materials Database", "space_group": "P-1", "cell": {"a": 6.553, "b": 6.783, "c": 7.434, "alpha": 88.04, "beta": 89.18, "gamma": 80.92}, "sites": [["Y", "2i", 0.1989, 0.2014, 0.0543], ["V", "2i", 0.3016, 0.7585, 0.816], ["Se", "2i", 0.4256, 0.2637, 0.3722], ["S", "2i", 0.0772, 0.0211, 0.752], ["S", "2i", 0.1186, 0.5187, 0.7971], ["S", "2i", 0.4014, 0.7888, 0.087]]}}, "values": {"formation_energy_eV_per_atom": -1.403, "energy_above_hull_meV_per_atom": 132, "cohesive_energy_eV_per_atom": 4.94, "band_gap_eV": 1.16, "gap_is_direct": false, "least_direct_gap_eV": 1.25, "density_g_per_cm3": 3.46, "volume_Å3_per_atom": 25.18, "magnetic_order": "none", "dimensions_of_bonding": 2, "is_polar": false, "nearest_neighbours_Å": {"V–S": 2.15, "V–Se": 2.23, "Y–S": 2.77}, "neighbours": {"Y": "6 S at 2.77 to 2.89 Å, 1 Se at 2.87 Å and 3 V (1 at 3.37, 1 at 3.47 and 1 at 3.51 Å)", "V": "3 S (2 at 2.15 and 1 at 2.17 Å), 1 Se at 2.23 Å and 3 Y (1 at 3.37, 1 at 3.47 and 1 at 3.51 Å) [VS₃Se tetrahedron, angles 103 to 114°]", "Se": "1 V at 2.23 Å and 1 Y at 2.87 Å", "S1": "1 V at 2.15 Å and 2 Y at 2.77 and 2.88 Å", "S2": "1 V at 2.17 Å and 2 Y at 2.81 Å", "S3": "1 V at 2.15 Å and 2 Y at 2.80 and 2.89 Å"}, "lowest_mixture_of_other_formulas": [{"formula": "V5S8", "space_group": "C2/m", "share_of_atoms": 0.433, "formation_energy_eV_per_atom": -1.218, "structure_is_from": "the Materials Project"}, {"formula": "Y2S3", "space_group": "Pnma", "share_of_atoms": 0.333, "formation_energy_eV_per_atom": -2.427, "structure_is_from": "the Materials Project"}, {"formula": "YSe2S", "space_group": "Cmcm", "share_of_atoms": 0.133, "formation_energy_eV_per_atom": -1.483, "structure_is_from": "Alexandria"}, {"formula": "Se", "share_of_atoms": 0.1}], "energy_above_that_mixture_meV_per_atom": 132}, "notes_on_the_results": {"notes": ["Through its 1 Se and 6 S, Y shares edges with 3 Y and 3 V, and a corner with 1 V. Through its 1 Se and 3 S, V shares edges with 3 Y, and a corner with 1 Y.", "The strongest bonds, judged by their lengths, form layers, and the shortest contact between those is S–S at 3.51 Å.", "The formation energy is relative to hcp Y (ferromagnetic in r²SCAN+rVV10, unlike the real metal; the moments lower that metal by about 40 meV per Y atom), bcc V, trigonal Se and orthorhombic S₈.", "The Y₂S₃ in the mixture lies 10 meV per atom below a measured form, which is in space group P2_1/m (COD 4030479).", "No moments survive from a start with parallel spins.", "The band gap is indirect, from a point near k = (0.37, 0.04, 0.28) to Γ. The least direct gap lies at a point near k = (0.14, 0.02, 0.2). Here k is in the reciprocal axes of the conventional cell."]}, "run_times": {"relaxation_and_ground_state": ["The learned potential PET-OMat, first guess at the structure, which DFT may not use (12 atoms): 9 s on 4 vCPUs (Intel Xeon).", "r²SCAN+rVV10 single point (12 atoms, 36 k-points, spin-polarised): 9 s on 16 vCPUs (AMD EPYC).", "r²SCAN+rVV10 relaxation, 3 runs (12 atoms): from 7 s (36 k-points, 2 steps) to 28 s (144 k-points, 2 steps) on 16 vCPUs, summing to 49 s.", "r²SCAN+rVV10 single point with band energies, 2 runs (12 atoms, 36 k-points): 8 s (bands at 46 k-points) and 12 s (bands at 125 k-points) on 16 vCPUs (AMD EPYC).", "r²SCAN+rVV10 single point with band energies (12 atoms, 36 k-points, bands at 15 k-points): 16 s on 4 vCPUs (AMD EPYC).", "Together these used 22 vCPU-minutes."]}}